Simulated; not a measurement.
{"formula": "Sc6MgIn5", "space_group": "Immm", "property": "plasma frequency and Fermi velocity", "method": {"name": "r²SCAN", "program": "The DFT code and BoltzTraP2 26.3.1", "known_error": "In our tests on 28 metals, its plasma frequencies missed the measured ones by 13% in the median and were mostly too high, most of all in the magnets Fe and FeSn, at 1.7 and 2.6 times the measured."}, "notes": ["BoltzTraP2 interpolated the bands from 524 irreducible k-points. The sums over the Fermi surface are at 300 K, without spin–orbit coupling. The plasma frequency is Drude's, unscreened. All electrons are taken to have one mean free path λ, which isn't calculated. Correlations that make electrons heavier are left out."], "values": {"plasma_frequency_eV": 2.75, "rms_fermi_velocity_1e5_m_per_s": 3.37, "resistivity_times_mean_free_path_1e-16_ohm_m2": 24.4, "lowest_plasma_frequency_eV": 2.71, "highest_plasma_frequency_eV": 2.78, "resistivity_times_mean_free_path_along_best_axis_1e-16_ohm_m2": 23.2, "resistivity_times_mean_free_path_along_worst_axis_1e-16_ohm_m2": 25.3}, "structure": {"cell": {"a": 5.016, "b": 7.071, "c": 15.093}, "sites": [["Sc", "4g", 0, 0.2568, 0], ["Sc", "8l", 0, 0.2473, 0.331], ["Mg", "2b", 0, 0.5, 0.5], ["In", "2c", 0.5, 0.5, 0], ["In", "4i", 0, 0, 0.1577], ["In", "4j", 0.5, 0, 0.3327]], "relaxed_in": "r²SCAN", "starting_structure": "a calculated one from the Alexandria database"}, "ground_state": {"method": "r²SCAN", "program": "dft", "energy_above_hull_meV_per_atom": 28, "magnetic_order": "none"}, "notes_on_the_results": {"notes": ["The plasma frequency is 2.78 eV along b, 2.77 along c and 2.71 along a, with a root mean square of 2.75. On their own k-mesh, these sums have 0.57 states per eV and atom at the Fermi level.", "The resistivity times λ is 23.2 × 10⁻¹⁶ Ω m² along b, 24.7 along c and 25.3 along a, with a harmonic mean of 24.4.", "The remaining notes are on the crystal's structure and ground state.", "The crystal's relaxation began in space group C2/m with 12 atoms in the primitive cell, and ended within 0.03 Å of the higher symmetry of space group Immm."]}, "run_times": {"this_property": ["r²SCAN single point with band energies, 5 runs (12 atoms, 168 k-points): from 10 s (bands at 70 k-points) to 26 s (bands at 320 k-points) on 16 vCPUs (AMD EPYC), summing to 92 s.", "BoltzTraP2, band interpolation and Boltzmann transport, 3 runs (12 atoms, 8 bands): from 3 s (70 irreducible k-points) to 4 s (524 irreducible k-points) on 4 vCPUs (Intel Xeon), summing to 11 s.", "Together these used 25 vCPU-minutes."]}}